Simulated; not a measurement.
{"reaction": "SbMe2(SiMe3) → SbMe2 + SiMe3", "what": "Loss of SiMe3 from dimethyl(trimethylsilyl)antimony as a radical, in the gas", "ligands": {"Me": "methyl", "SiMe3": "trimethylsilyl"}, "about": "Each species is calculated as one uncharged molecule in vacuum, in its lowest form found, whatever its form in a real solid, liquid or vapour. Molecules are chosen to fill series, and some have never been made.", "series": ["Loss of SiMe3 from MMe2(SiMe3) as a radical, in the gas", "Loss of X from SbMe2X as a radical, in the gas", "Loss of SiMe3 from Sb(SiMe3)Z2 as a radical, in the gas"], "method": {"program": "The DFT code, in Gaussian basis sets, with all electrons and scalar relativity (X2C).", "structures": "Shapes, conformers and spins were searched with the learned potential OrbMol-v2. The lowest few of each spin were then relaxed in PBE0-D3(BJ), which also gave the harmonic vibrations. That used x2c-TZVPPall on C and H, and the energies' basis on other atoms.", "energies": "Single points on those structures, each with a search for lower electronic states, in x2c-TZVPPall (quadruple zeta from K on) with added diffuse functions, and with no counterpoise correction. Open shells are unrestricted, and so is a singlet where that lowers it. Each species has the spin that is lowest in ωB97M-V, which is the main method. ωB97M(2) is a double hybrid.", "CCSD(T)": "On restricted Hartree–Fock orbitals, in x2c-TZVPPall, plus MP2's change on going to x2c-QZVPPall with added diffuse functions. Hf to Hg instead have cc-pwCVTZ-PP and cc-pwCVQZ-PP, with core potentials. The valence is correlated, with any shells just under it, and the rest is frozen. It isn't extrapolated to a complete basis.", "thermal_terms": "An ideal gas at 1 bar, of rigid rotors with PBE0-D3(BJ)'s unscaled harmonic vibrations. The entropy of modes under about 100 cm⁻¹ is damped by Grimme's formula. Only one conformer counts, so entropies and free energies of floppy molecules are rough. All the methods share these terms, and the spin–orbit shift.", "charges_and_bond_orders": "Intrinsic charges and spin populations come from the DFT code's own form of intrinsic atomic orbitals, and bond orders are Wiberg–Mayer indices in similar orbitals.", "spin_orbit_coupling": "Its shift is that of self-consistent two-component PBE0, in a triple-zeta basis with spin–orbit core potentials on heavy atoms. A light degenerate radical has its first-order lowering instead, and a free F, Cl or Br atom has its hydride's shift plus that lowering (an atom's from the DFT code's built-in PBE atom)."}, "check_against_measurements": "On 36 measured main-group bond enthalpies (nearly all to H, halogens or alkyls, and none of them to Ga or In), ωB97M-V is off by a mean of 10 kJ/mol (3.1%), and passes the marks that were set beforehand. Its changes between like molecules are 18% off, and 40 of the 40 clear ones have the right sign. The other methods' mean errors are PBE0-D3(BJ) 4.7% on 39, r²SCAN-D4 5.4% on 39, ωB97M(2) 3.3%, CCSD(T) 3.3% on 38. Cases that the two ωB97M functionals were probably fitted to don't count for those.", "check_of_the_search": "Of 139 random reactions that were searched again, with 2.5 times the effort and other random starts, 0 of 263 species and 2 of 32 saddles came out over 4 kJ/mol lower. The largest fall in a barrier was 41 kJ/mol (13%). The reaction enthalpies moved by a mean of 0.1 kJ/mol (0.04%). That leaves out 1 whose repeat hadn't ended.", "products_less_reactants": {"enthalpy_at_298_K_kJ_per_mol": {"ωB97M-V": 253.5, "PBE0-D3(BJ)": 246.1, "r²SCAN-D4": 232.4, "ωB97M(2)": 257.2, "CCSD(T)": 253.2}, "agreement": "The 5 values agree on its sign. They span 25 kJ/mol, or 10% of ωB97M-V's.", "its_parts_kJ_per_mol": {"ωB97M-V electronic energy": 261.9, "spin–orbit shift": -0.7, "PBE0-D3(BJ) zero-point energy": -7.6, "heating to 298 K": -0.2}, "PBE0-D3(BJ)_entropy_at_298_K_J_per_mol_K": 167, "ωB97M-V_Gibbs_energy_at_1_bar_kJ_per_mol": {"298 K": 204, "500 K": 169, "700 K": 134}, "D3(BJ)_dispersion's_part_of_PBE0's_value_kJ_per_mol": 19.0}, "the_broken_bond_in_PBE0-D3(BJ)": {"ligand": "SiMe3", "distances_Å": {"Sb–Si": 2.582}, "bond_order": 0.93, "relaxed_force_constant_N_per_m": 134, "ligand's_intrinsic_charge_e": 0.05, "ligand's_Bader_charge_e": 0.1, "electronic_energy_to_part_the_unrelaxed_fragments_kJ_per_mol": 255, "their_relaxation_afterwards_kJ_per_mol": {"the rest": -1, "the ligand": 0}}, "ceilings_on_the_rate": {"method": "A rough ceiling, as no path was searched: the equilibrium constant, times the rate at which the two products would rejoin if every collision of hard spheres 5 Å across did so, and at most kT/h. A barrier to rejoining, a change of spin or the need to line up makes the real rate lower, perhaps by powers of ten. It's the forward rate alone, in the high-pressure limit, so a small molecule at a reactor's pressure can be far slower, and a surface far faster. The rates aren't checked against measurements, and an error of 10 kJ/mol changes one 8-fold at 300 °C. The methods share their entropies, whose error can be tenfold too, and isn't in the spread.", "200 °C": {"log10_of_the_rate_per_s": {"ωB97M-V": -9.4, "PBE0-D3(BJ)": -8.6, "r²SCAN-D4": -7.1, "ωB97M(2)": -9.8, "CCSD(T)": -9.4}, "spread_across_methods_in_powers_of_ten": 2.7, "in_ωB97M-V": {"set_by": "the products' parting", "ΔH_kJ_per_mol": 251, "log10_of_the_prefactor_of_exp(−ΔH/RT)_per_s": 18.3}}, "300 °C": {"log10_of_the_rate_per_s": {"ωB97M-V": -4.5, "PBE0-D3(BJ)": -3.9, "r²SCAN-D4": -2.6, "ωB97M(2)": -4.9, "CCSD(T)": -4.5}, "spread_across_methods_in_powers_of_ten": 2.3, "in_ωB97M-V": {"set_by": "the products' parting", "ΔH_kJ_per_mol": 250, "log10_of_the_prefactor_of_exp(−ΔH/RT)_per_s": 18.2}}, "400 °C": {"log10_of_the_rate_per_s": {"ωB97M-V": -1.1, "PBE0-D3(BJ)": -0.6, "r²SCAN-D4": 0.5, "ωB97M(2)": -1.4, "CCSD(T)": -1.1}, "spread_across_methods_in_powers_of_ten": 1.9, "in_ωB97M-V": {"set_by": "the products' parting", "ΔH_kJ_per_mol": 248, "log10_of_the_prefactor_of_exp(−ΔH/RT)_per_s": 18.1}}}, "species": [{"species": "SbMe2(SiMe3)", "name": "dimethyl(trimethylsilyl)antimony", "formula": "C5H15SbSi", "spin": "singlet", "starts_relaxed": {"by the learned potential": 24, "by DFT, until clearly higher": 1}, "in_PBE0-D3(BJ)": {"bonds_to_the_centre": [{"ligand": "Me", "count": 2, "distances_Å": {"Sb–C": 2.168}, "bond_order": 0.95, "relaxed_force_constant_N_per_m": 201, "ligand's_intrinsic_charge_e": -0.23}, {"ligand": "SiMe3", "count": 1, "distances_Å": {"Sb–Si": 2.582}, "bond_order": 0.93, "relaxed_force_constant_N_per_m": 134, "ligand's_intrinsic_charge_e": 0.05}], "angles_degrees": {"C–Sb–C": [95], "C–Sb–Si": [94, 95]}, "centre's_charge_e": {"intrinsic": 0.42, "Bader": 0.59}, "dipole_moment_D": 1.15, "highest_filled_level_eV": -6.03, "orbital_gap_eV": 5.71, "zero_point_energy_kJ_per_mol": 482.8, "entropy_at_298_K_J_per_mol_K": 492, "strongest_harmonic_infrared_bands_[cm⁻¹,km/mol]": [[790, 56], [859, 288], [1267, 67], [1455, 30], [3061, 34]], "atoms_Å": "Sb 0.000 0.000 0.000; C 1.387 -1.509 0.706; H 2.409 -1.259 0.422; H 1.319 -1.583 1.790; H 1.116 -2.470 0.271; C 0.811 0.076 -2.008; H 1.900 0.063 -1.978; H 0.472 0.984 -2.506; H 0.452 -0.786 -2.569; C 3.141 1.943 0.128; Si 1.421 1.966 0.884; C 1.557 1.797 2.749; C 0.574 3.585 0.452; H 3.099 2.080 -0.954; H 3.749 2.750 0.545; H 3.655 1.001 0.329; H 0.572 1.802 3.220; H 2.135 2.624 3.169; H 2.057 0.866 3.025; H 0.468 3.700 -0.628; H 1.153 4.434 0.824; H -0.423 3.636 0.895"}}, {"species": "SbMe2", "name": "dimethylantimony", "formula": "C2H6Sb", "spin": "doublet", "⟨S²⟩_in_ωB97M-V": 0.754, "starts_relaxed": {"by the learned potential": 16, "by DFT, until clearly higher": 1}, "in_PBE0-D3(BJ)": {"bonds_to_the_centre": [{"ligand": "Me", "count": 2, "distances_Å": {"Sb–C": 2.16}, "bond_order": 0.97, "relaxed_force_constant_N_per_m": 205, "ligand's_intrinsic_charge_e": -0.23}], "angles_degrees": {"C–Sb–C": [93]}, "centre's_charge_e": {"intrinsic": 0.46, "Bader": 0.7}, "centre's_intrinsic_spin_population": 1.01, "dipole_moment_D": 0.82, "highest_filled_level_eV": -5.53, "orbital_gap_eV": 3.17, "zero_point_energy_kJ_per_mol": 187.7, "entropy_at_298_K_J_per_mol_K": 322, "strongest_harmonic_infrared_bands_[cm⁻¹,km/mol]": [[522, 40], [838, 24], [1455, 16], [3054, 23], [3163, 12]], "atoms_Å": "Sb 0.000 0.000 0.000; C 1.793 -0.312 -1.163; H 2.605 0.291 -0.754; H 2.077 -1.364 -1.120; H 1.621 -0.027 -2.200; C 0.912 -0.697 1.830; H 0.193 -0.646 2.646; H 1.244 -1.728 1.705; H 1.774 -0.073 2.070"}}, {"species": "SiMe3", "name": "trimethylsilyl radical", "formula": "C3H9Si", "smiles": "C[Si](C)C", "spin": "doublet", "⟨S²⟩_in_ωB97M-V": 0.751}], "run_times": ["search over shapes, conformers and spins, with the learned potential OrbMol-v2, 3 runs (9 to 22 atoms): 19 to 96 s each on 4 vCPUs (AMD EPYC).", "PBE0-D3(BJ) relaxations and vibrations, in the DFT code (22 atoms): 219 s on 8 vCPUs (AMD EPYC).", "single points in four functionals, with PBE0's charges and bond orders, in the DFT code (22 atoms): 146 s on 8 vCPUs (AMD EPYC).", "PBE0-D3(BJ) relaxations and vibrations, in the DFT code, 2 runs (9 to 13 atoms): 36 to 82 s each on 4 vCPUs (AMD EPYC).", "single points in four functionals, with PBE0's charges and bond orders, in the DFT code, 2 runs (9 to 13 atoms): 38 to 71 s each on 4 vCPUs (AMD EPYC).", "PBE0 single points without and with spin–orbit coupling, in the DFT code (22 atoms): 18 s on 8 vCPUs (AMD EPYC).", "CCSD(T) in a triple-zeta basis, and MP2 in a quadruple-zeta one, in the DFT code (22 atoms): 287 s on 32 vCPUs (AMD EPYC).", "PBE0 single points without and with spin–orbit coupling, in the DFT code, 2 runs (9 to 13 atoms): 20 to 22 s each on 4 vCPUs (AMD EPYC).", "CCSD(T) in a triple-zeta basis, and MP2 in a quadruple-zeta one, in the DFT code (9 atoms): 71 s on 8 vCPUs (Intel Xeon).", "CCSD(T) in a triple-zeta basis, and MP2 in a quadruple-zeta one, in the DFT code (13 atoms): 49 s on 16 vCPUs (AMD EPYC).", "PBE0-D3(BJ) single points of the two unrelaxed fragments, in the DFT code (9 atoms): 9 s on 8 vCPUs (AMD EPYC)."]}